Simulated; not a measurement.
{"material": "amorphous SiO₂/largely crystalline HfO₂ with an oxide layer of 50% Lu and 50% Mg", "family": "dipole layers between amorphous silica and largely crystalline hafnia", "design": {"dopant": "Mg", "codopant": "Lu", "share": 50}, "added_cations_1e14_per_cm2": {"Lu": 3.63, "Mg": 3.63}, "method": "Learned potentials made this structure. NEP89 quenched the two films, and PET-MAD relaxed them, and then, with every mass set to 25 u, melted the middle of the stack at 5000 K, held it at 3200 K for 4.5 ps, cooled it to 1400 K in 9 ps and then to 100 K, and relaxed it. r²SCAN at 500 eV (PAW, Γ point, dipole correction) then relaxed it for up to 12 steps, towards 0.12 eV/Å. Atoms tagged 0 stayed where the potentials put them, and those tagged 2 moved as one body. The undoped stacks' and crystalline oxides' values were calculated beforehand in the DFT code, with the same PAW files. A threshold shift is the vacuum step of a blank, which is the same stack with a layer of HfO₂, less this stack's.", "check_against_measurements": "This method missed its check: for six elements, differences between mean shifts were 0.32 V off, where 0.25 was allowed and predicting no change gives 0.44. That supports a large change's direction, and not its size. The other quantities are unchecked. No measured shift was compared for Lu.", "limits": "There is no silicon channel, gate metal or fixed charge, and the layer was put at the interface by hand. The potentials have no explicit long-range electrostatics. PET-MAD's energies favour large dipoles more than r²SCAN's do, so it probably exaggerates differences between layers. The slab's free faces can set its gap. The melt's height is fixed by an assumed volume for each oxide, which the added thickness mostly repeats.", "note": "This is one small glass. Its step scatters from glass to glass by 0.6 to 1.2 V, depending on the layer, so only the mean of many is a prediction. A state's shares are as the DFT code divides it among the atoms, and another division would give other shares.", "zero_of_the_shifts": "The blank only adds HfO₂ to HfO₂, which should shift nothing, yet its vacuum step lies 0.26 ± 0.05 V from that of the stack with no layer, for an unknown cause. So the zero of these shifts is unsure by about that much, and those from the blank were mostly more negative than the measured ones.", "threshold_shift_of_all_cells_V": {"mean": -0.289, "standard_error": 0.077, "cells": 128, "mean_from_the_stack_with_no_layer": -0.025}, "r2SCAN": {"vacuum_step_hafnia_less_silica_eV": -2.406, "slab_gap_eV": 2.722, "highest_filled_state_shares": {"O": 0.95, "Si": 0.04, "Hf": 0.0, "Mg": 0.01, "Lu": 0.0}, "lowest_empty_state_shares": {"O": 0.42, "Si": 0.0, "Hf": 0.58, "Mg": 0.0, "Lu": 0.0}, "threshold_shift_V": 0.766, "largest_force_left_eV_per_angstrom": 0.095, "dopants": {"Lu": {"effective_coordination_number": 5.17, "oxygen_bond_angstrom": 2.208, "share_of_its_oxygens_on_Si": 0.4, "share_of_its_oxygens_on_Hf": 0.65}, "Mg": {"effective_coordination_number": 4.14, "oxygen_bond_angstrom": 2.002, "share_of_its_oxygens_on_Si": 0.47, "share_of_its_oxygens_on_Hf": 0.65}}, "Si_O_Si_bridges": 40, "oxygens_on_one_Si": 15, "O_O_bonds": 0}, "HSE06_on_that_structure": {"vacuum_step_hafnia_less_silica_eV": -2.607, "slab_gap_eV": 3.725}, "structure_from_the_learned_potentials": {"cell_angstrom": [10.5, 10.5, 28.0], "elements": "O O Si O Si O Si O O O O Si O Si O O Si O O O O O O Si O O O O Si O O O Si Si Si O O Si O O Si O Si O O Si Si O O Si O Si Si O Si Si O O O O O O O O O O O Si O O Si Si O O Hf Hf O O O Hf Hf O O O O Hf Hf O Hf O Hf Hf O O O O O O O Hf Hf O O O O O O O O O Hf Hf O O O Hf Hf O O Hf O Hf O O O O Hf O Hf Hf O Hf Hf O O O O O Hf O Hf O O O O O O O Mg O O O Lu Lu O Mg Mg O Lu O Mg Lu", "tags": "000011001110110101010000001100001000010110110011101011110100011001001010111221221112122122212111212211112111122112121222212221112221122212121221111111111111111111", "positions_angstrom": [[2.664, 7.051, 7.331], [5.564, 3.476, 7.802], [6.219, 0.589, 6.832], [2.446, 10.055, 8.742], [5.14, 2.062, 11.201], [8.602, 1.575, 10.374], [6.163, 3.412, 6.301], [1.375, 8.033, 5.298], [6.19, 2.818, 15.404], [6.575, 6.891, 10.017], [0.397, 7.203, 12.174], [8.824, 4.387, 7.12], [4.229, 0.878, 11.987], [4.4, 9.789, 12.41], [7.292, 1.156, 7.944], [0.693, 5.345, 10.419], [5.41, 6.345, 5.808], [4.027, 7.221, 9.601], [6.736, 7.254, 5.499], [1.198, 0.927, 12.611], [0.376, 8.959, 7.549], [8.032, 5.595, 7.799], [9.531, 3.603, 8.36], [0.558, 3.048, 8.382], [3.46, 4.846, 8.38], [6.916, 9.828, 6.097], [6.054, 2.644, 12.337], [5.946, 1.098, 10.127], [0.179, 8.973, 5.951], [4.008, 6.889, 5.114], [3.392, 2.081, 8.402], [5.607, 4.732, 5.484], [0.973, 3.929, 11.15], [7.649, 8.38, 6.29], [3.836, 6.4, 8.258], [9.908, 4.815, 5.979], [5.872, 1.86, 5.835], [1.813, 10.303, 13.559], [5.21, 6.528, 7.407], [0.069, 10.129, 10.005], [9.726, 3.54, 13.495], [7.77, 8.082, 7.9], [5.143, 7.336, 10.784], [9.171, 6.923, 9.925], [9.162, 8.438, 5.652], [3.307, 0.58, 7.78], [7.865, 6.834, 8.95], [0.775, 9.439, 14.465], [10.091, 3.37, 11.925], [0.934, 4.253, 5.873], [2.19, 3.94, 12.174], [4.21, 3.451, 8.666], [7.392, 1.278, 9.513], [2.833, 9.276, 12.686], [0.986, 9.31, 9.036], [4.91, 8.468, 15.131], [0.987, 2.714, 5.252], [4.526, 3.248, 10.27], [1.383, 4.032, 7.403], [1.86, 5.415, 5.24], [4.829, 0.07, 7.528], [1.104, 2.892, 9.886], [8.609, 2.591, 14.194], [2.594, 0.757, 6.325], [7.766, 3.491, 6.32], [5.15, 9.663, 13.893], [0.278, 0.039, 5.444], [2.464, 6.873, 5.711], [5.175, 8.946, 11.266], [0.528, 1.597, 7.633], [0.192, 6.891, 10.582], [1.073, 1.298, 6.104], [6.193, 7.485, 15.196], [5.411, 7.126, 19.258], [1.26, 4.492, 15.689], [2.601, 8.839, 22.465], [1.131, 8.842, 21.072], [10.326, 0.146, 19.213], [9.102, 8.85, 20.864], [2.603, 1.837, 22.465], [9.682, 8.824, 18.67], [2.896, 7.066, 18.683], [5.082, 0.027, 19.228], [1.456, 0.09, 22.886], [8.957, 5.889, 16.356], [2.602, 5.335, 22.463], [0.019, 3.588, 21.35], [0.175, 3.679, 19.253], [7.856, 5.341, 22.449], [3.9, 7.088, 22.835], [5.265, 7.09, 21.359], [3.4, 1.509, 18.705], [3.899, 0.088, 22.84], [7.991, 6.726, 18.442], [4.49, 6.598, 12.051], [1.25, 6.022, 14.538], [9.102, 1.84, 20.867], [3.296, 3.759, 18.293], [1.134, 5.338, 21.066], [5.263, 0.089, 21.362], [2.266, 5.291, 19.064], [8.02, 9.123, 17.558], [1.649, 1.682, 17.618], [2.746, 10.093, 18.18], [3.848, 8.843, 20.879], [10.485, 6.996, 19.283], [8.922, 8.1, 14.852], [8.042, 4.124, 18.461], [5.689, 3.57, 19.343], [6.377, 8.841, 21.066], [5.266, 3.588, 21.359], [10.092, 1.967, 17.97], [9.966, 3.584, 16.708], [6.38, 1.838, 21.073], [3.531, 7.748, 14.814], [0.021, 7.09, 21.348], [1.495, 10.356, 16.496], [9.152, 7.093, 22.817], [6.709, 0.087, 22.884], [7.854, 8.841, 22.451], [9.105, 5.342, 20.864], [9.626, 5.346, 18.262], [1.455, 3.59, 22.886], [9.151, 0.092, 22.828], [3.852, 1.836, 20.879], [4.675, 1.666, 17.243], [9.231, 10.071, 14.771], [1.2, 7.82, 9.724], [7.857, 1.838, 22.455], [0.017, 0.092, 21.352], [3.9, 3.585, 22.835], [4.101, 8.64, 18.639], [6.453, 5.415, 18.776], [6.38, 5.341, 21.065], [6.71, 3.593, 22.88], [1.458, 7.087, 22.881], [4.936, 9.086, 16.717], [9.15, 3.591, 22.82], [7.762, 7.491, 16.362], [3.851, 5.336, 20.879], [4.68, 3.535, 16.487], [1.133, 1.841, 21.07], [6.711, 7.091, 22.879], [8.094, 1.491, 18.012], [2.571, 0.622, 14.778], [5.943, 5.103, 16.875], [1.116, 5.438, 17.472], [10.198, 0.754, 16.248], [10.038, 0.752, 11.437], [7.38, 0.07, 15.397], [9.107, 4.97, 13.928], [8.758, 0.214, 13.022], [8.013, 4.011, 15.772], [6.511, 0.276, 17.278], [3.099, 3.744, 15.31], [7.41, 2.53, 19.438], [10.007, 6.733, 13.894], [0.597, 3.181, 14.31], [2.633, 6.897, 13.086], [0.421, 8.818, 17.168], [2.256, 2.482, 13.504], [6.942, 1.424, 13.769]]}, "structure_after_r2SCAN": {"cell_angstrom": [10.5, 10.5, 28.0], "elements": "O O Si O Si O Si O O O O Si O Si O O Si O O O O O O Si O O O O Si O O O Si Si Si O O Si O O Si O Si O O Si Si O O Si O Si Si O Si Si O O O O O O O O O O O Si O O Si Si O O Hf Hf O O O Hf Hf O O O O Hf Hf O Hf O Hf Hf O O O O O O O Hf Hf O O O O O O O O O Hf Hf O O O Hf Hf O O Hf O Hf O O O O Hf O Hf Hf O Hf Hf O O O O O Hf O Hf O O O O O O O Mg O O O Lu Lu O Mg Mg O Lu O Mg Lu", "tags": "000011001110110101010000001100001000010110110011101011110100011001001010111221221112122122212111212211112111122112121222212221112221122212121221111111111111111111", "positions_angstrom": [[2.664, 7.051, 7.331], [5.564, 3.476, 7.802], [6.219, 0.589, 6.832], [2.446, 10.055, 8.742], [5.217, 2.176, 11.177], [8.749, 1.749, 10.275], [6.163, 3.412, 6.301], [1.375, 8.033, 5.298], [6.489, 2.895, 15.265], [6.64, 6.871, 9.986], [0.509, 7.188, 12.096], [8.824, 4.387, 7.12], [4.311, 0.954, 11.863], [4.54, 9.858, 12.211], [7.292, 1.156, 7.944], [0.739, 5.363, 10.271], [5.41, 6.345, 5.808], [4.056, 7.194, 9.616], [6.736, 7.254, 5.499], [1.431, 1.081, 12.4], [0.376, 8.959, 7.549], [8.032, 5.595, 7.799], [9.531, 3.603, 8.36], [0.558, 3.048, 8.382], [3.46, 4.846, 8.38], [6.916, 9.828, 6.097], [6.026, 2.814, 12.363], [6.121, 1.232, 10.186], [0.179, 8.973, 5.951], [4.008, 6.889, 5.114], [3.392, 2.081, 8.402], [5.607, 4.732, 5.484], [1.104, 4.001, 11.043], [7.649, 8.38, 6.29], [3.836, 6.4, 8.258], [9.908, 4.815, 5.979], [5.872, 1.86, 5.835], [2.02, 10.438, 13.328], [5.21, 6.528, 7.407], [0.068, 10.129, 9.981], [9.983, 3.587, 13.413], [7.77, 8.082, 7.9], [5.246, 7.383, 10.712], [9.227, 6.944, 9.884], [9.162, 8.438, 5.652], [3.307, 0.58, 7.78], [7.914, 6.833, 8.927], [0.983, 9.595, 14.248], [10.266, 3.395, 11.843], [0.934, 4.253, 5.873], [2.349, 4.101, 12.021], [4.21, 3.451, 8.666], [7.519, 1.374, 9.477], [2.978, 9.348, 12.482], [0.997, 9.321, 9.014], [5.106, 8.581, 14.895], [0.987, 2.714, 5.252], [4.556, 3.312, 10.253], [1.383, 4.032, 7.403], [1.86, 5.415, 5.24], [4.829, 0.07, 7.528], [1.18, 2.882, 9.85], [8.882, 2.641, 14.13], [2.594, 0.757, 6.325], [7.766, 3.491, 6.32], [5.312, 9.741, 13.665], [0.278, 0.039, 5.444], [2.464, 6.873, 5.711], [5.299, 9.026, 11.059], [0.528, 1.597, 7.633], [0.251, 6.9, 10.511], [1.073, 1.298, 6.104], [6.389, 7.602, 14.923], [5.716, 7.345, 18.968], [1.596, 4.54, 15.535], [2.91, 9.061, 22.167], [1.439, 9.064, 20.774], [10.592, 0.337, 18.925], [9.41, 9.072, 20.566], [2.912, 2.059, 22.167], [9.906, 9.007, 18.381], [3.187, 7.289, 18.423], [5.375, 0.245, 18.941], [1.764, 0.312, 22.588], [9.18, 6.109, 16.107], [2.911, 5.557, 22.165], [0.327, 3.81, 21.052], [0.5, 3.898, 18.983], [8.164, 5.563, 22.151], [4.209, 7.31, 22.537], [5.574, 7.312, 21.061], [3.65, 1.71, 18.425], [4.207, 0.31, 22.542], [8.298, 6.968, 18.211], [4.669, 6.732, 12.053], [1.47, 6.065, 14.41], [9.41, 2.062, 20.569], [3.552, 3.978, 17.98], [1.442, 5.56, 20.768], [5.571, 0.311, 21.064], [2.538, 5.517, 18.784], [8.247, 9.342, 17.281], [1.912, 1.891, 17.325], [3.014, 10.291, 17.909], [4.156, 9.065, 20.581], [10.794, 7.212, 19.001], [9.121, 8.27, 14.628], [8.344, 4.346, 18.227], [5.962, 3.788, 19.034], [6.686, 9.062, 20.768], [5.575, 3.81, 21.061], [10.368, 2.144, 17.711], [10.253, 3.794, 16.498], [6.688, 2.06, 20.775], [3.693, 7.883, 14.688], [0.329, 7.312, 21.05], [1.744, 10.518, 16.242], [9.461, 7.315, 22.519], [7.018, 0.309, 22.586], [8.163, 9.063, 22.153], [9.414, 5.563, 20.566], [9.922, 5.575, 17.984], [1.764, 3.812, 22.588], [9.459, 0.314, 22.53], [4.16, 2.058, 20.581], [4.892, 1.854, 16.97], [9.468, 10.232, 14.544], [1.26, 7.842, 9.683], [8.165, 2.06, 22.157], [0.326, 0.314, 21.054], [4.208, 3.807, 22.537], [4.39, 8.85, 18.356], [6.761, 5.64, 18.506], [6.688, 5.563, 20.767], [7.019, 3.815, 22.582], [1.766, 7.309, 22.582], [5.215, 9.25, 16.457], [9.458, 3.813, 22.522], [7.944, 7.695, 16.102], [4.16, 5.557, 20.581], [4.979, 3.726, 16.234], [1.442, 2.062, 20.772], [7.02, 7.313, 22.581], [8.349, 1.724, 17.69], [2.821, 0.731, 14.543], [6.257, 5.301, 16.61], [1.399, 5.662, 17.208], [10.446, 0.927, 16.019], [10.246, 0.954, 11.269], [7.567, 0.15, 15.102], [9.336, 5.013, 13.796], [8.993, 0.376, 12.807], [8.262, 4.162, 15.618], [6.743, 0.518, 16.96], [3.438, 3.858, 15.016], [7.682, 2.743, 19.13], [10.187, 6.779, 13.848], [0.881, 3.245, 14.178], [2.76, 7.004, 12.946], [0.648, 8.989, 16.894], [2.545, 2.609, 13.303], [7.204, 1.558, 13.54]]}, "run_times": ["melt and quench of 2 cells with the learned potential PET-MAD, 64 runs (162 atoms): 2,270 to 4,951 s each on 4 vCPUs (AMD EPYC, Intel Xeon).", "r²SCAN relaxation, 128 runs (162 atoms): 87 to 965 s each on 16 vCPUs (AMD EPYC, Intel Xeon).", "HSE06 single point, 4 runs (162 atoms): 624 to 1,263 s each on 16 vCPUs (AMD EPYC, Intel Xeon)."]}